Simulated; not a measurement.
{"formula": "La3PdO6", "space_group": "R-3", "property": "effective masses", "method": {"name": "r²SCAN without spin–orbit coupling or phonons, as the bare bands' conductivity masses, averaged over each edge's carriers at 300 K", "program": "The DFT code and BoltzTraP2 26.3.1"}, "notes": ["A carrier's mass is the harmonic mean over directions.", "The distance to the next band is the least at one k-point, among the states within 0.1 eV of the edge.", "The moments are held in their order, which a real crystal may have lost at 300 K. Another order, even of nearly the same energy, can halve or double a heavy mass.", "Values are capped at 50 mₑ. A heavier mass is only rough, and the interpolation's noise can make it far too light.", "The remaining notes are on the crystal's structure and ground state.", "r²SCAN can choose the wrong magnetic order, or give one to a crystal that really has none."], "caution": "Some of these results are doubtful; see the notes after them.", "structure": {"cell": {"a": 10.323, "c": 10.087}, "sites": [["La", "18f", 0.0501, 0.2682, 0.168], ["Pd", "3a", 0, 0, 0], ["Pd", "3b", 0, 0, 0.5], ["O", "18f", 0.0341, 0.2124, 0.9039], ["O", "18f", 0.0437, 0.1917, 0.3971]], "relaxed_in": "r²SCAN", "starting_structure": "a calculated one from the Alexandria database"}, "values": {"electron_mass_mₑ": 21, "electron_masses_by_direction_mₑ": {"in the ab plane": 19, "along c": 29}, "electron_density_of_states_mass_mₑ": 21, "effective_density_of_conduction_states_at_300_K_per_cm3": 2.5e+21, "distance_to_the_next_conduction_band_of_its_spin_eV": 0.0, "hole_mass_mₑ": "over 50", "hole_masses_by_direction_mₑ": {"in the ab plane": "over 50", "along c": "over 50"}, "hole_density_of_states_mass_mₑ": 30, "effective_density_of_valence_states_at_300_K_per_cm3": 4e+21, "distance_to_the_next_valence_band_of_its_spin_eV": 0.0}, "ground_state": {"method": "r²SCAN", "program": "dft", "energy_above_hull_meV_per_atom": 93, "magnetic_order": "antiferromagnetic"}, "notes_on_the_results": {"notes": ["Holes: 70 mₑ in the ab plane and 160 along c, with a harmonic mean of 87. Their density-of-states mass, with all bands and valleys, is 29.6 mₑ. At the edge's own wavevector, the next band of its spin lies 0.01 eV lower. Among the states within 0.1 eV of the edge, that vertical distance falls to zero.", "The gap of these bands, 1.48 eV, is well under HSE06's, 2.71, so their edges may be other states than the real ones, or have other shapes.", "The magnetic cell is twice as large as the crystal's primitive cell. That folds the bands, so the next band can be the same one, brought from another wavevector.", "The remaining notes are on the crystal's structure and ground state.", "Without a U, the gap in r²SCAN of a compound with moments on an open d shell can be several times too narrow."], "on_the_method": {"known_error": "We have no test on magnets or on bands as narrow as its electrons' and holes', whose masses depend strongly on the functional, and whose real carriers often hop as small polarons."}}, "run_times": {"this_property": ["r²SCAN single point with band energies, 8 runs (40 atoms, 81 k-points, spin-polarised): from 25 s (bands at 2 k-points) to 3.4 min (bands at 160 k-points) on 16 vCPUs (AMD EPYC), summing to 20 min.", "BoltzTraP2, band interpolation and Boltzmann transport (40 atoms, 16 bands, 304 irreducible k-points): 6 s on 4 vCPUs (AMD EPYC).", "Together these used 5.2 vCPU-hours."]}}